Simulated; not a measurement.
{"formula": "NbPtSi", "space_group": "P-62m", "property": "electric field gradients and quadrupole couplings", "method": {"name": "r²SCAN", "program": "dft", "known_error": "These runs use's own PAW data, which differ from the ground state's."}, "notes": ["The gradients are for atoms at rest. Vzz is the tensor's principal value of largest size. A coupling is the size of eQVzz/h, for the isotope's tabulated quadrupole moment Q (Stone, IAEA, INDC(NDS)-0833, 2021). A site's number counts its element's sites in the structure's order.", "Spin–orbit coupling is left out, which can move the gradients at and beside Pt. In our tests it moved some heavy elements' by next to nothing, and Bi's in Bi₂Se₃ by over half.", "We haven't compared a gradient at Pt with measurement, so the known error doesn't cover it."], "caution": "Some of these results are doubtful; see the notes after them.", "structure": {"cell": {"a": 6.4, "c": 3.864}, "sites": [["Nb", "3f", 0.4077, 0, 0], ["Pt", "3g", 0.7376, 0, 0.5], ["Si", "1a", 0, 0, 0], ["Si", "2d", "1/3", "2/3", 0.5]], "relaxed_in": "r²SCAN", "starting_structure": "a calculated one from the Open Quantum Materials Database"}, "values": {"sites": {"Nb": {"Vzz_1e21_V_per_m2": -6.19, "asymmetry": 0.32, "isotope": "93Nb", "quadrupole_coupling_size_MHz": 47.9, "highest_NQR_line_MHz": 7.92}, "Pt": {"Vzz_1e21_V_per_m2": 10.0, "asymmetry": 0.7, "Vzz_axis": "at right angles to c"}, "Si1": {"Vzz_1e21_V_per_m2": 1.9, "asymmetry": 0.0}, "Si2": {"Vzz_1e21_V_per_m2": -0.09, "asymmetry": 0.0}}}, "ground_state": {"method": "r²SCAN", "program": "dft", "energy_above_hull_meV_per_atom": 50, "magnetic_order": "none"}, "notes_on_the_results": {"notes": ["By Löwdin's projections in the DFT code, Pt's d orbitals hold 8.89 electrons, and dxy + dx²−y² − (dxz + dyz)/2 − dz² is +0.02, with z along the axis of Vzz. These counts move charge from anions to cations, so they compare only between sites with like neighbours, and to about 0.03 electron. A positive imbalance makes Vzz more positive, but uneven p orbitals, which aren't counted, often outweigh it.", "The gradient at Pt is what is left of large parts that cancel.", "At Nb, Si1 and Si2, a coarser mesh of k-points may change the gradient by up to a quarter, or by 0.04 × 10²¹ V/m² where it is small.", "The remaining notes are on the crystal's structure and ground state.", "The crystal lies 50 meV per atom above another structure of this formula, a measured one (COD 1522281) in space group Pnma."]}, "run_times": {"this_property": ["r²SCAN single point with electric field gradients (9 atoms, 3,549 k-points): 69 s on 4 vCPUs (Intel Xeon).", "r²SCAN single point with electric field gradients on a coarser k-mesh as a check (9 atoms, 1,700 k-points): 22 s on 4 vCPUs (AMD EPYC).", "r²SCAN single point (9 atoms, 832 k-points): 46 s on 4 vCPUs (Intel Xeon).", "Together these used 9.1 vCPU-minutes."]}}